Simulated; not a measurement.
{"formula": "Pd4Pt4Zn", "space_group": "I4/mmm", "property": "optical response and colour of a metal", "method": {"name": "r²SCAN", "program": "dft", "known_error": "In our tests on 21 metals, its reflectance near 633 nm missed the measured one by 4 percentage points in the median, but by 19 to 28 in copper, TiN and AuAl₂, and in an earlier test by 38 in VN."}, "notes": ["The spectrum is that of independent particles, without local fields or spin–orbit coupling. The free electrons' damping isn't calculated, but taken as 0.1 eV. The transitions between bands are smeared by 0.1 eV, and their lifetimes, which would smooth peaks and dips, are left out.", "A reflectance is a flat surface's at normal incidence, and the colour is that of its mirror reflection in daylight. They and ε are means over polarisations. The film is free-standing and has that mean ε, and the sunlight is AM1.5G. The sphere is far smaller than the wavelength, and a value for a range is a mean over photon energy.", "The lowest plasmon is taken as the first energy at which ε₁ rises through zero with an ε₂ under 2, or under 5 if that zero is sharp."], "structure": {"cell": {"a": 8.24, "c": 3.95}, "sites": [["Pd", "8i", 0.3292, 0, 0], ["Pt", "8h", 0.3359, 0.3359, 0], ["Zn", "2a", 0, 0, 0]], "relaxed_in": "r²SCAN", "starting_structure": "a calculated one from the Alexandria database"}, "values": {"unscreened_plasma_energy_of_free_electrons_eV": 5.64, "polarisation_of_plasmon_and_onset": "none, as they are those of the mean ε", "lowest_plasmon_eV": null, "interband_onset_eV": null, "reflectance_percent": {"450 nm": 63, "550 nm": 69, "633 nm": 72, "650 nm": 72}, "permittivity_at_633_nm": {"ε1": -16, "ε2": 21}, "interband_ε2": {"0.5 eV": 122, "0.75 eV": 70, "1 eV": 48, "1.25 eV": 35, "1.5 eV": 29, "2 eV": 20, "3 eV": 11, "5 eV": 4.9}, "plasmonic_quality_−ε1/ε2_at_633_nm": 0.77, "colour_CIELAB": {"L*": 87, "a*": 1, "b*": 5, "C*": 5}, "sunlight_absorbed_by_an_opaque_piece_percent": 26, "daylight_through_a_10_nm_film_percent": 21, "width_of_hyperbolic_range_eV": 0.0, "absorption_of_a_small_sphere_in_water_um2_per_um3": {"400 to 700 nm": 15, "700 to 1350 nm": 2.9}, "mean_interband_ε2_from_800_to_2500_nm": 55}, "ground_state": {"method": "r²SCAN", "program": "dft", "energy_above_hull_meV_per_atom": 23, "magnetic_order": "none"}, "notes_on_the_results": {"notes": ["The free electrons' plasma energy is 5.64 eV (5.7 across c and 5.6 along c). The mean ε₁ first rises through zero at 7.38 eV, but with an ε₂ of 3.1 that is too damped to count as a plasmon. With such a loss a zero counts only if its width is under a fifth of its energy, and this one's width is 5.32 eV. The mean ε has no plasmon up to 24 eV.", "The mean ε₂ of the transitions between bands is already over 1 at 0.3 eV, the lowest energy that is looked at, so no onset is given.", "At 633 nm, depending on the polarisation, it reflects 71% across c and 75% along c, a contrast of 5 points by the unrounded values.", "The absorption of a small sphere of it in water has no strong, clear peak between 0.5 and 5 eV, but rises to 102 μm² per μm³ by 5 eV. The sphere's plasmon needs ε₁ near −3.5 and a small ε₂.", "From 7.33 eV to 7.46 eV, ε₁ is negative for one polarisation and positive for another. But to count as hyperbolic it has to be larger in size than ε₂ in both, and no such range is 0.05 eV wide. Within that stretch it comes nearest at 7.41 eV, where ε is 0.09 + 3.1i across c and −0.09 + 3.1i along c."]}, "run_times": {"this_property": ["r²SCAN single point with independent-particle optics (9 atoms, 648 k-points, 164 bands, k·p interpolation between the k-points): 2.3 min on 4 vCPUs (Intel Xeon)."]}}